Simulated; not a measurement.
{"formula": "BaSnO3", "space_group": "Pm-3m", "property": "the elastic constants, and the bulk, shear and Young's moduli", "method": {"name": "small strains, starting from the crystal as relaxed in optB86b-vdW", "program": "VASP 6.6.1", "run_in": "optB86b-vdW", "as_run": ["VASP strained the relaxed crystal, in optB86b-vdW."], "in_general": "The cell is strained slightly along each independent direction, its atoms are relaxed, and the elastic constants are read from the stresses, in the ground state's own method and magnetic order. The moduli are Hill's means for a dense polycrystal at 0 K. They say how a perfect crystal gives at first, and nothing of when it yields or breaks. Our DFT code, VASP or ABINIT gives the forces and stresses, and our own scripts fit the constants to them. Outside our DFT code they also relax the atoms, and they correct VASP's stress for its cutoff."}, "notes": ["VASP strained the relaxed crystal, in optB86b-vdW."], "structure": {"cell": {"a": 4.143}, "sites": [["Ba", "1a", 0, 0, 0], ["Sn", "1b", 0.5, 0.5, 0.5], ["O", "3c", 0, 0.5, 0.5]], "relaxed_in": "optB86b-vdW", "starting_structure": "a measured one from the Crystallography Open Database"}, "values": {"bulk_modulus_in_GPa": 146, "shear_modulus_in_GPa": 96, "Young's_modulus_in_GPa": 236}, "notes_on_the_results": {"notes": ["Elastic constants in GPa (atoms relaxed under strains of about 1%): C₁₁ = 275, C₁₂ = 81.3, C₄₄ = 95.4.", "A polycrystal, by Hill's mean: bulk modulus 146 GPa, shear modulus 96.0 GPa, Young's modulus 236 GPa, Poisson's ratio 0.23."]}, "run_times": {"this_calculation": ["The learned potential PET-OMat, finite-difference Hessian to precondition DFT's relaxation, 2 runs (5 atoms): 1 s each on 4 vCPUs (AMD EPYC).", "VASP, optB86b-vdW relaxation in a fixed cell for the elastic constants, 2 runs (5 atoms, 686 k-points, 1 step): 73 to 74 s each on 16 vCPUs (AMD EPYC).", "Together these used 39 vCPU-minutes."]}}